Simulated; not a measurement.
{"formula": "MgHfCu2", "space_group": "P4/mmm", "property": "magnetic ground state among collinear orders", "method": {"name": "r²SCAN", "program": "dft", "known_error": "On metals with no moment on V to Ni or in an f shell in our tests, it told rightly whether a magnet has a net moment or is an antiferromagnet in 4 of 7, gave moments to 7 of 18 that have no magnetic order, and made weak magnets' moments several times too large. Its competing phases and elements may have used any of our builds. Put on one zero, their energies agreed within 0.13 meV per atom in nine of ten, but about one magnetic run in fifty ended in another state."}, "notes": ["The moments are spins alone, and a site's is that within a sphere whose radius is about 0.4 of its atom's shortest bond.", "The values with spin–orbit coupling rest on a further run, with no atom moved and the spins started along c. All the others leave it out.", "The polarisation is averaged over about 0.1 eV."], "caution": "Some of these results are doubtful; see the notes after them.", "values": {"magnetic_order": "ferromagnetic", "kind_of_order_is_decided_in_this_method": false, "net_moment_μB_per_formula_unit": 0.33, "magnetisation_T": 0.06, "site_moments_μB": {"Hf": 0.15}, "spin_polarisation_at_fermi_level_percent": 20, "with_spin_orbit": {"sizes_of_spin_moments_μB": {"Hf": 0.15}, "net_spin_moment_μB_per_formula_unit": 0.33}, "without_it_on_the_same_k_points": {"sizes_of_spin_moments_μB": {"Hf": 0.15}, "net_spin_moment_μB_per_formula_unit": 0.34}, "list_of_orders": [{"order": "parallel spins", "energy_meV_per_magnetic_atom": 0}, {"order": "no moments", "energy_meV_per_magnetic_atom": 11.2}]}, "structure": {"cell": {"a": 3.174, "c": 6.444}, "sites": [["Mg", "1a", 0, 0, 0], ["Hf", "1b", 0, 0, 0.5], ["Cu", "2h", 0.5, 0.5, 0.2568]], "relaxed_in": "r²SCAN", "starting_structure": "a calculated one from the Open Quantum Materials Database"}, "ground_state": {"method": "r²SCAN", "program": "dft", "energy_above_hull_meV_per_atom": 65}, "notes_on_the_results": {"notes": ["By their coarse meshes of k-points, the list's energies can be several meV off.", "Another structure of this formula, one built by analogy with a form of HfCu₂Zn, in space group Fm-3m, lies 57 meV per atom below the crystal.", "The magnetic order is undecided, since a rougher run with opposed spins, which are slight within the atomic spheres, ended near or below parallel spins and wasn't followed up. The values are for the lowest of the other states. DFT often gives a metal weak moments that the real one lacks, so this one's may not be real.", "No state is clearly lower than this one, of those found from eight collinear starts. The list's distances and energies, per Hf, are from rougher runs with fewer k-points, on the structure relaxed from parallel spins. With the two compared states relaxed and with the full k-points, the best other state lies 14.4 meV per Hf higher. One rougher run, whose opposed spins are slight within the atomic spheres, ended 1.8 meV per Hf above parallel spins, and isn't counted among the other states. So parallel spins may lead by less or not at all."]}}